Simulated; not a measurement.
{"formula": "Sr6TiO8", "space_group": "Fm-3m", "property": "relaxed structure and formation energy", "method": {"name": "r²SCAN", "program": "dft", "known_error": "On oxides and halides in our tests, it missed measured formation enthalpies by 0.07 eV per atom and volumes by 1% on average. Its competing phases and elements may have used any of our builds. Put on one zero, their energies agreed within 0.13 meV per atom in nine of ten, but about one magnetic run in fifty ended in another state."}, "notes": ["A learned potential took the relaxation's first steps, and DFT finished it. No distortion of lower symmetry was looked for, except any that an order of spins or orbitals brings, so the crystal may be unstable against one.", "The hull is built from a list of measured and predicted phases of these elements, in the same method. Most of those were relaxed by a learned potential and then loosely by DFT, which in a few left the potential's cell as it was.", "In our tests the cohesive energies of 22 transition metals missed by 0.4 eV per atom on average, and a compound carries its elements' errors in proportion.", "A label such as O1 counts that element's sites, in the structure's order.", "The formation energy is relative to fcc Sr (ferromagnetic in r²SCAN, unlike the real metal; the moments lower that metal by about 8 meV per Sr atom), ω-Ti (lower in r²SCAN than its usual form) and O₂ molecules.", "Our list of phases has no other structure of this formula, so none was compared.", "In a wide-gap oxide of Ti, V, Nb, Ta, Mo or W, the gap in r²SCAN is typically 0 to 15% below the measured edge of absorption, by our tests."], "values": {"formation_energy_eV_per_atom": -3.074, "energy_above_hull_meV_per_atom": 74, "cohesive_energy_eV_per_atom": 5.62, "band_gap_eV": 3.73, "gap_is_direct": false, "least_direct_gap_eV": 3.79, "density_g_per_cm3": 4.63, "volume_Å3_per_atom": 16.79, "magnetic_order": "none", "dimensions_of_bonding": 3, "is_polar": false, "nearest_neighbours_Å": {"Ti–O": 2.04, "Sr–O": 2.51}, "neighbours": {"Sr": "6 O (2 at 2.51 and 4 at 2.55 Å) [SrO₆ octahedron, angles 69 to 111°]", "Ti": "6 O at 2.04 Å [TiO₆ octahedron]", "O1": "6 Sr at 2.51 Å", "O2": "1 Ti at 2.04 Å and 4 Sr at 2.55 Å"}, "shortest_distances_of_other_pairs_Å": {"Sr–Sr": 3.54, "Sr–Ti": 3.54}, "lowest_mixture_of_other_formulas": [{"formula": "SrO", "space_group": "Fm-3m", "share_of_atoms": 0.533, "formation_energy_eV_per_atom": -2.976, "structure_is_from": "the Materials Project"}, {"formula": "Sr2TiO4", "space_group": "I4/mmm", "share_of_atoms": 0.467, "formation_energy_eV_per_atom": -3.346, "structure_is_from": "the Materials Project"}], "energy_above_that_mixture_meV_per_atom": 74}, "structure": {"cell": {"a": 10.024}, "sites": [["Sr", "24d", 0, 0.25, 0.25], ["Ti", "4a", 0, 0, 0], ["O", "8c", 0.25, 0.25, 0.25], ["O", "24e", 0.203, 0, 0]], "relaxed_in": "r²SCAN", "before_relaxation": {"source": "a guess, made by putting other elements into a structure that a learned potential had relaxed, and scaling its cell", "space_group": "Fm-3m", "cell": {"a": 9.932}, "sites": [["Sr", "24d", 0, 0.25, 0.25], ["Ti", "4a", 0, 0, 0], ["O", "8c", 0.25, 0.25, 0.25], ["O", "24e", 0.2093, 0, 0]]}}, "notes_on_the_results": {"notes": ["Through its 6 O, Sr shares edges with 8 Sr and 2 Ti, and corners with 6 Sr (Sr–O–Sr 159 to 180°). Through its 6 O, Ti shares edges with 12 Sr.", "No moments survive from a start with parallel spins.", "The band gap is indirect, from X to Γ. The least direct gap lies at Γ."]}, "run_times": {"relaxation_and_ground_state": ["The learned potential PET-MAD, first guess at the structure, which DFT may not use (15 atoms): 13 s on 4 vCPUs (AMD EPYC).", "r²SCAN single point, 2 runs (15 atoms): 9 s (4×4×4 k-mesh, spin-polarised) and 9 s (6×6×6 k-mesh) on 4 vCPUs (AMD EPYC).", "r²SCAN relaxation (15 atoms, 4×4×4 k-mesh, 6 steps): 11 s on 4 vCPUs (AMD EPYC).", "r²SCAN single point with band energies, 2 runs (15 atoms, 4×4×4 k-mesh): 6 s (bands at 5 k-points) and 7 s (bands at 20 k-points) on 4 vCPUs (AMD EPYC).", "Together these used 3.7 vCPU-minutes."]}}